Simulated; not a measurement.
{"formula": "FrK2Yb(PO4)2", "space_group": "P-3m1", "property": "effective masses", "method": {"name": "r²SCAN without spin–orbit coupling or phonons, as the bare bands' conductivity masses, averaged over each edge's carriers at 300 K", "program": "The DFT code and BoltzTraP2 26.3.1"}, "notes": ["A carrier's mass is the harmonic mean over directions.", "The distance to the next band is the least at one k-point, among the states within 0.1 eV of the edge.", "A density-of-states mass is that of one band with both spins which would hold as many carriers.", "Spin–orbit coupling on its heavy atoms can change the masses markedly.", "The moments are held in their order, which a real crystal may have lost at 300 K. Another order, even of nearly the same energy, can halve or double a heavy mass.", "Values are capped at 50 mₑ. A heavier mass is only rough, and the interpolation's noise can make it far too light.", "The remaining notes are on the crystal's structure and ground state.", "Nearly all the compounds of Fr from which the hull is built are copies of like elements' compounds, so a missing competing phase is likelier than usual.", "r²SCAN binds trivalent Yb too weakly, by about 0.6 eV for each Yb atom beyond its usual error, and divalent YbCl₂ by 0.4, in our tests against measurement. It also puts Yb's filled 4f levels too high, which narrows the gap of a compound of divalent Yb or closes it.", "Beside the open 4f shell of trivalent Ce, Eu or Yb, the gap in r²SCAN usually opens at the 4f levels, and was 4 to 8 times too narrow in our tests on five oxides.", "With spin–orbit coupling a gap in r²SCAN is usually too narrow, so it needn't be nearer the real one than the gap without.", "r²SCAN can choose the wrong magnetic order, or give one to a crystal that really has none."], "caution": "Some of these results are doubtful; see the notes after them.", "values": {"electron_mass_mₑ": 28, "electron_masses_by_direction_mₑ": {"in the ab plane": 19, "along c": "over 50"}, "electron_density_of_states_mass_mₑ": 8.8, "effective_density_of_conduction_states_at_300_K_per_cm3": 6.5e+20, "conduction_bottom_at": "A", "distance_to_the_next_conduction_band_of_its_spin_eV": 4.59, "distance_to_the_conduction_bottom_of_the_other_spin_eV": 4.59, "hole_mass_mₑ": 11, "hole_masses_by_direction_mₑ": {"in the ab plane": 9.9, "along c": 15}, "hole_density_of_states_mass_mₑ": 11, "effective_density_of_valence_states_at_300_K_per_cm3": 8.6e+20, "valence_top_at": "L", "distance_to_the_next_valence_band_of_its_spin_eV": 0.0, "distance_to_the_valence_top_of_the_other_spin_eV": 0.16}, "structure": {"cell": {"a": 5.648, "c": 8.009}, "sites": [["Fr", "1a", 0, 0, 0], ["K", "2d", "1/3", "2/3", 0.2541], ["Yb", "1b", 0, 0, 0.5], ["P", "2d", "1/3", "2/3", 0.7258], ["O", "2d", "1/3", "2/3", 0.9148], ["O", "6i", 0.1847, 0.8153, 0.6582]], "relaxed_in": "r²SCAN", "starting_structure": "a guess, made by putting other elements into another crystal's structure, with its cell estimated from like compounds, by learned potentials and a fit to DFT's volumes"}, "ground_state": {"method": "r²SCAN", "program": "dft", "energy_above_hull_meV_per_atom": 0, "magnetic_order": "ferromagnetic", "kind_of_order_is_decided_in_this_method": false}, "notes_on_the_results": {"notes": ["Electrons, whose edge lies at A: 18.9 mₑ in the ab plane and 580 along c, with a harmonic mean of 27.8. Their density-of-states mass, that of one band with both spins which would hold as many carriers as all their valleys do, is 8.77 mₑ. At the edge's own wavevector, the next band of its spin lies 5.64 eV higher. Among the states within 0.1 eV of the edge, that vertical distance falls to about 4.59 eV. The other spin's edge lies about 4.59 eV higher.", "HSE06 puts the valence top at A, so the holes' masses may differ from these.", "The gap of these bands, 0.92 eV, is well under HSE06's, 4.41, so their edges may be other states than the real ones, or have other shapes.", "The remaining notes are on the crystal's structure and ground state.", "The magnetic order is undecided, since the lowest states are too close to rank with confidence.", "The gap depends on the order: in r²SCAN and on the same k-points, another state, with opposed spins and no net moment, has a gap that is 0.08 eV wider."], "on_the_method": {"known_error": "We have no test on magnets or on bands as narrow as its electrons' and holes', whose masses depend strongly on the functional, and whose real carriers often hop as small polarons."}}, "run_times": {"this_property": ["r²SCAN single point with band energies, 6 runs (14 atoms, 288 k-points, spin-polarised): from 25 s (bands at 38 k-points) to 50 s (bands at 228 k-points) on 16 vCPUs (AMD EPYC), summing to 4.1 min.", "BoltzTraP2, band interpolation and Boltzmann transport (14 atoms, 14 bands, 381 irreducible k-points): 8 s on 4 vCPUs (Intel Xeon).", "Together these used 66 vCPU-minutes."]}}